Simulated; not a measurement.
{"formula": "Ni3B7O13Cl", "space_group": "F-43c", "property": "magnetic ground state among collinear orders", "method": {"name": "r²SCAN+U (U = 2.4 eV on Ni)", "program": "dft", "known_error": "On oxides and halides with a U in our tests, it told rightly whether a magnet has a net moment or is an antiferromagnet in 158 of 184, missed measured ordered moments by 0.3 μB on average, and gave an order to 10 of 11 that really have none. Its competing phases and elements may have used any of our builds. Put on one zero, their energies agreed within 0.13 meV per atom in nine of ten, but about one magnetic run in fifty ended in another state."}, "notes": ["The moments are spins alone, and a site's is that within a sphere whose radius is about 0.4 of its atom's shortest bond.", "In our tests on oxides of divalent Mn or Ni, the gap in r²SCAN with a U was mostly too narrow, by up to 1.8 eV."], "caution": "Some of these results are doubtful; see the notes after them.", "values": {"magnetic_order": "antiferromagnetic", "kind_of_order_is_decided_in_this_method": true, "net_moment_μB_per_formula_unit": 0.0, "site_moments_μB": {"Ni": [1.72, -1.72]}, "list_of_orders": [{"order": "the ground state's order (spins opposed in half of the Ni–Ni pairs at 4.24 Å and all at 5.99 Å)", "energy_meV_per_magnetic_atom": -6.4}, {"order": "spins opposed in half of the Ni–Ni pairs at 4.24 Å and 5/9 at 5.99 Å", "energy_meV_per_magnetic_atom": -5.3}, {"order": "spins opposed in half of the Ni–Ni pairs at 4.24 Å and 2/3 at 5.99 Å", "energy_meV_per_magnetic_atom": -4.0}, {"order": "spins opposed in 1/4 of the Ni–Ni pairs at 4.24 Å and half at 5.99 Å", "energy_meV_per_magnetic_atom": -3.2}, {"order": "parallel spins", "energy_meV_per_magnetic_atom": 0}]}, "structure": {"cell": {"a": 11.988}, "sites": [["Ni", "24c", 0, 0.25, 0.25], ["B", "24d", 0.25, 0, 0], ["B", "32e", 0.0805, 0.0805, 0.0805], ["O", "8a", 0, 0, 0], ["O", "96h", 0.0182, 0.0984, 0.1803], ["Cl", "8b", 0.25, 0.25, 0.25]], "relaxed_in": "r²SCAN+U (U = 2.4 eV on Ni)", "starting_structure": "a calculated one from the Materials Cloud three-dimensional crystals database, as copied in the data set Massive Atomic Diversity"}, "ground_state": {"method": "r²SCAN+U", "program": "dft", "energy_above_hull_meV_per_atom": 13}, "notes_on_the_results": {"notes": ["By their coarse meshes of k-points, the list's energies can be several meV off.", "The crystal lies 13 meV per atom above another structure of this formula, in space group Pca2_1.", "Spins are opposed in half of the Ni–Ni pairs at 4.24 Å and in all at 5.99 Å. The spins form alternating (111) layers, 3.5 Å apart.", "This is the lowest state found from 11 collinear starts. The list's distances and energies, per Ni, are from rougher runs with fewer k-points, on the structure relaxed from parallel spins. With the two compared states relaxed and with the full k-points, this state lies 6.4 meV per Ni below parallel spins. The list leaves out further states, from −1.8 up.", "The electrons with a U may settle in several states, and this is the lowest that a search found in this cell."]}}